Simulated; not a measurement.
{"material": "amorphous SiO₂/largely crystalline HfO₂ with an oxide layer of Be, at 10.9×10¹⁴ cations/cm²", "family": "thinner and thicker dipole layers between amorphous silica and largely crystalline hafnia", "design": {"dopant": "Be", "codopant": null, "share": 50, "cations": 12}, "added_cations_1e14_per_cm2": {"Be": 10.88}, "method": "Learned potentials made this structure. NEP89 quenched the two films, and PET-MAD relaxed them, and then, with every mass set to 25 u, melted the middle of the stack at 5000 K, held it at 3200 K for 4.5 ps, cooled it to 1400 K in 9 ps and then to 100 K, and relaxed it. r²SCAN at 500 eV (PAW, Γ point, dipole correction) then relaxed it for up to 12 steps, towards 0.12 eV/Å. Atoms tagged 0 stayed where the potentials put them, and those tagged 2 moved as one body. The undoped stacks' and crystalline oxides' values were calculated beforehand in the DFT code, with the same PAW files. A threshold shift is the vacuum step of a blank, which is the same stack with a layer of HfO₂, less this stack's. The blank's layer has as many cations as this one. What HSE06 adds to the blank is taken from a blank with eight. No cell was tested for whether bonds still join the silica to the hafnia.", "check_against_measurements": "At this dose the method failed its check. With La, Al and Y, mean shifts from the blank were 0.37 V off, where predicting no shift gives 0.29, though the three came out in the measured order. From the stack with no layer, which wasn't the check's zero, they were 0.20 V off. The measured values were interpolated or scaled from other doses, and the other elements and quantities are unchecked at this one. No measured shift was compared for Be.", "limits": "There is no silicon channel, gate metal or fixed charge, and the layer was put at the interface by hand. The potentials have no explicit long-range electrostatics. PET-MAD's energies favour large dipoles more than r²SCAN's do, so it probably exaggerates differences between layers. The slab's free faces can set its gap. The melt's height is fixed by an assumed volume for each oxide, which the added thickness mostly repeats.", "note": "This is one small glass. Its step scatters from glass to glass by 0.6 to 1.2 V, depending on the layer, so only the mean of many is a prediction. A state's shares are as the DFT code divides it among the atoms, and another division would give other shares.", "zero_of_the_shifts": "The blank only adds HfO₂ to HfO₂, which should shift nothing, yet its vacuum step lies 0.41 ± 0.05 V from that of the stack with no layer, for an unknown cause. So the zero of these shifts is unsure by about that much, and those from the blank were mostly more negative than the measured ones. This layer's mean shift is negative from the blank and positive from the stack with no layer, so the calculation doesn't show which way it moves a threshold.", "threshold_shift_of_all_cells_V": {"mean": -0.054, "standard_error": 0.084, "cells": 128, "mean_from_the_stack_with_no_layer": 0.356}, "r2SCAN": {"vacuum_step_hafnia_less_silica_eV": -1.843, "slab_gap_eV": 4.118, "highest_filled_state_shares": {"Si": 0.02, "O": 0.93, "Hf": 0.01, "Be": 0.03}, "lowest_empty_state_shares": {"Si": 0.0, "O": 0.39, "Hf": 0.61, "Be": 0.0}, "threshold_shift_V": 0.478, "largest_force_left_eV_per_angstrom": 0.116, "dopants": {"Be": {"effective_coordination_number": 3.28, "oxygen_bond_angstrom": 1.591, "share_of_its_oxygens_on_Si": 0.55, "share_of_its_oxygens_on_Hf": 0.58}}, "Si_O_Si_bridges": 38, "oxygens_on_one_Si": 21, "O_O_bonds": 0}, "structure_from_the_learned_potentials": {"cell_angstrom": [10.5, 10.5, 28.0], "elements": "Si O O O O Si Si O O O Si O Si O O Si Si O Si Si O O O O O O O Si O O Si O O O O O O O Si O Si Si O O Si O Si O O O O Si O O O O Si O O O Si O O Si O O Si O O Si Si Si O O O O Hf O O Hf Hf O O O O O Hf O O O O O Hf O O O Hf O O O O O O Hf O O Hf Hf Hf O O O O O Hf O O Hf Hf Hf O O Hf O O Hf O O O O Hf Hf O O Hf O Hf O Hf Hf O Hf Hf O Be O Be O O O Be O O O O O Be Be Be Be Be O O Be Be Be O Be", "tags": "111110100100100011010101010011010011110010011010100100100001111001011011112111211211121112121122212211112122121221111112222221212122112222122222111111111111111111111111", "positions_angstrom": [[7.583, 5.421, 14.185], [7.828, 8.814, 11.268], [3.27, 7.717, 11.848], [10.355, 9.343, 11.607], [7.13, 4.376, 15.307], [1.683, 9.349, 5.844], [9.522, 6.219, 9.473], [3.358, 4.165, 8.44], [4.925, 0.256, 5.602], [9.383, 6.828, 10.996], [9.61, 0.079, 6.028], [5.833, 0.377, 8.069], [4.95, 1.802, 10.793], [0.012, 7.313, 8.721], [5.95, 8.423, 5.272], [5.747, 9.278, 8.338], [8.019, 1.914, 9.944], [4.499, 0.746, 11.901], [7.364, 8.308, 6.116], [6.699, 0.35, 15.627], [2.105, 6.207, 7.688], [0.043, 3.872, 12.058], [8.967, 1.576, 5.85], [9.814, 0.372, 14.923], [4.511, 8.769, 7.393], [5.599, 9.088, 9.936], [7.072, 8.589, 7.7], [4.584, 9.181, 5.799], [9.135, 0.852, 10.385], [3.75, 1.945, 9.727], [1.116, 0.447, 8.149], [5.568, 0.982, 14.686], [8.209, 4.13, 6.541], [3.106, 8.949, 5.121], [9.328, 7.825, 13.395], [3.732, 5.449, 12.228], [6.464, 1.503, 10.249], [7.764, 1.564, 15.796], [8.014, 2.541, 6.773], [8.266, 6.064, 8.441], [9.218, 8.235, 11.817], [0.682, 6.831, 7.316], [0.907, 7.991, 6.238], [0.783, 1.315, 11.874], [6.261, 8.491, 11.298], [1.533, 2.036, 8.134], [9.225, 1.913, 15.065], [8.243, 2.182, 8.344], [1.819, 5.138, 10.319], [2.145, 10.183, 7.156], [6.48, 2.259, 6.365], [0.105, 0.303, 10.907], [10.131, 0.107, 7.586], [10.202, 5.732, 6.66], [9.261, 5.262, 13.824], [7.892, 6.78, 5.947], [8.597, 5.654, 6.891], [3.987, 2.076, 7.174], [8.492, 9.428, 5.709], [9.959, 4.704, 9.641], [9.005, 3.818, 12.603], [3.937, 6.362, 9.6], [7.382, 4.6, 12.72], [5.31, 1.259, 6.806], [0.48, 10.253, 5.15], [5.178, 3.313, 11.525], [3.064, 2.584, 8.372], [1.094, 10.451, 9.664], [5.846, 6.911, 11.286], [2.675, 5.5, 9.007], [4.243, 6.632, 11.159], [4.06, 8.133, 16.245], [8.719, 9.953, 17.354], [1.395, 5.309, 16.568], [1.931, 9.276, 21.065], [7.364, 2.402, 18.519], [3.368, 4.612, 16.858], [4.9, 8.621, 14.949], [8.929, 9.276, 21.064], [4.223, 10.213, 13.524], [1.789, 1.377, 18.711], [3.681, 8.95, 22.878], [2.722, 9.022, 16.271], [7.326, 9.478, 14.94], [0.204, 0.048, 19.302], [1.926, 1.303, 20.864], [0.18, 4.03, 17.589], [8.784, 4.923, 17.365], [2.246, 3.275, 17.943], [5.43, 4.024, 21.064], [5.173, 2.445, 17.051], [8.931, 4.028, 21.067], [5.522, 6.628, 18.761], [3.382, 6.626, 16.069], [3.68, 1.257, 22.818], [0.179, 6.509, 22.828], [3.682, 10.389, 21.347], [4.827, 8.085, 17.654], [7.18, 6.508, 22.823], [1.931, 4.028, 21.062], [0.061, 5.374, 19.197], [0.597, 8.716, 15.09], [3.698, 0.578, 19.077], [5.575, 1.175, 18.592], [0.183, 3.698, 22.877], [7.309, 7.843, 18.458], [5.43, 7.803, 22.454], [0.179, 10.391, 21.348], [6.962, 3.941, 17.243], [7.179, 3.698, 22.879], [9.847, 2.821, 16.221], [0.179, 8.951, 22.877], [8.928, 1.304, 20.867], [1.334, 0.682, 16.983], [1.456, 0.307, 15.096], [3.585, 5.77, 19.151], [10.434, 2.502, 18.865], [9.03, 1.043, 18.748], [8.884, 6.477, 18.64], [8.929, 7.804, 22.454], [8.931, 6.555, 20.87], [3.681, 6.508, 22.826], [5.429, 2.552, 22.453], [5.428, 1.303, 20.867], [0.18, 1.258, 22.82], [9.179, 8.981, 15.654], [7.178, 8.949, 22.878], [1.241, 6.844, 13.375], [5.428, 6.551, 20.87], [7.194, 10.457, 19.287], [8.93, 2.552, 22.453], [1.929, 7.805, 22.458], [5.352, 5.163, 17.346], [7.151, 5.335, 19.179], [0.18, 5.143, 21.355], [5.431, 9.274, 21.062], [3.681, 5.141, 21.352], [7.181, 1.257, 22.824], [1.389, 7.394, 16.608], [7.18, 5.14, 21.352], [1.929, 6.555, 20.873], [1.93, 2.553, 22.45], [7.181, 10.391, 21.35], [3.68, 3.699, 22.877], [2.535, 6.546, 12.565], [8.069, 3.172, 11.097], [0.513, 4.463, 10.671], [6.978, 6.871, 14.327], [6.153, 10.362, 17.098], [2.316, 9.586, 13.548], [2.636, 2.672, 14.267], [5.803, 9.022, 12.766], [3.303, 1.14, 14.825], [3.638, 3.495, 15.274], [1.644, 7.624, 18.448], [2.701, 3.063, 12.744], [6.301, 8.286, 14.211], [1.175, 2.53, 12.699], [7.326, 9.393, 18.067], [2.302, 6.67, 19.367], [4.48, 2.069, 15.541], [9.737, 7.434, 16.905], [1.098, 2.179, 14.321], [3.775, 3.919, 12.183], [10.201, 6.5, 13.49], [6.666, 3.729, 11.671], [8.868, 2.57, 13.626], [1.363, 8.389, 13.707]]}, "structure_after_r2SCAN": {"cell_angstrom": [10.5, 10.5, 28.0], "elements": "Si O O O O Si Si O O O Si O Si O O Si Si O Si Si O O O O O O O Si O O Si O O O O O O O Si O Si Si O O Si O Si O O O O Si O O O O Si O O O Si O O Si O O Si O O Si Si Si O O O O Hf O O Hf Hf O O O O O Hf O O O O O Hf O O O Hf O O O O O O Hf O O Hf Hf Hf O O O O O Hf O O Hf Hf Hf O O Hf O O Hf O O O O Hf Hf O O Hf O Hf O Hf Hf O Hf Hf O Be O Be O O O Be O O O O O Be Be Be Be Be O O Be Be Be O Be", "tags": "111110100100100011010101010011010011110010011010100100100001111001011011112111211211121112121122212211112122121221111112222221212122112222122222111111111111111111111111", "positions_angstrom": [[7.568, 5.419, 14.081], [7.844, 8.788, 11.161], [3.326, 7.725, 11.822], [10.366, 9.304, 11.575], [7.108, 4.342, 15.164], [1.683, 9.349, 5.844], [9.536, 6.198, 9.448], [3.358, 4.165, 8.44], [4.925, 0.256, 5.602], [9.394, 6.779, 10.983], [9.61, 0.079, 6.028], [5.833, 0.377, 8.069], [4.954, 1.785, 10.768], [0.012, 7.313, 8.721], [5.95, 8.423, 5.272], [5.747, 9.278, 8.338], [8.026, 1.88, 9.926], [4.477, 0.71, 11.831], [7.364, 8.308, 6.116], [6.64, 0.299, 15.465], [2.105, 6.207, 7.688], [0.04, 3.87, 11.999], [8.967, 1.576, 5.85], [9.754, 0.35, 14.727], [4.511, 8.769, 7.393], [5.571, 9.076, 9.92], [7.072, 8.589, 7.7], [4.584, 9.181, 5.799], [9.134, 0.807, 10.354], [3.755, 1.944, 9.709], [1.116, 0.447, 8.149], [5.514, 0.933, 14.53], [8.209, 4.13, 6.541], [3.106, 8.949, 5.121], [9.287, 7.803, 13.33], [3.756, 5.444, 12.189], [6.474, 1.478, 10.248], [7.679, 1.526, 15.639], [8.014, 2.541, 6.773], [8.266, 6.064, 8.441], [9.211, 8.209, 11.751], [0.682, 6.831, 7.316], [0.907, 7.991, 6.238], [0.733, 1.293, 11.879], [6.28, 8.462, 11.238], [1.533, 2.036, 8.134], [9.144, 1.864, 14.949], [8.243, 2.182, 8.344], [1.822, 5.185, 10.329], [2.145, 10.183, 7.156], [6.48, 2.259, 6.365], [0.103, 0.278, 10.886], [10.131, 0.107, 7.586], [10.202, 5.732, 6.66], [9.25, 5.252, 13.745], [7.892, 6.78, 5.947], [8.597, 5.654, 6.891], [3.987, 2.076, 7.174], [8.492, 9.428, 5.709], [9.994, 4.688, 9.583], [8.99, 3.816, 12.514], [3.955, 6.355, 9.574], [7.382, 4.635, 12.599], [5.31, 1.259, 6.806], [0.48, 10.253, 5.15], [5.186, 3.291, 11.498], [3.064, 2.584, 8.372], [1.115, 10.436, 9.66], [5.886, 6.879, 11.229], [2.675, 5.5, 9.007], [4.278, 6.62, 11.126], [4.017, 8.106, 16.104], [8.687, 9.925, 17.156], [1.366, 5.266, 16.385], [1.904, 9.244, 20.865], [7.328, 2.367, 18.361], [3.343, 4.587, 16.687], [4.875, 8.591, 14.825], [8.903, 9.244, 20.864], [4.17, 10.142, 13.411], [1.772, 1.33, 18.522], [3.655, 8.917, 22.678], [2.682, 8.991, 16.099], [7.292, 9.452, 14.777], [0.163, 0.009, 19.108], [1.9, 1.271, 20.664], [0.168, 3.983, 17.434], [8.779, 4.886, 17.191], [2.228, 3.216, 17.74], [5.404, 3.992, 20.864], [5.141, 2.388, 16.885], [8.904, 3.995, 20.867], [5.496, 6.59, 18.569], [3.357, 6.597, 15.903], [3.653, 1.224, 22.618], [0.152, 6.477, 22.629], [3.655, 10.356, 21.147], [4.763, 8.06, 17.522], [7.154, 6.475, 22.623], [1.905, 3.995, 20.862], [0.061, 5.355, 19.002], [0.561, 8.716, 14.935], [3.672, 0.526, 18.899], [5.55, 1.125, 18.408], [0.156, 3.666, 22.677], [7.282, 7.803, 18.247], [5.403, 7.771, 22.254], [0.153, 10.358, 21.148], [6.947, 3.91, 17.097], [7.152, 3.666, 22.679], [9.747, 2.679, 16.188], [0.153, 8.919, 22.677], [8.901, 1.272, 20.667], [1.247, 0.624, 16.821], [1.399, 0.324, 14.923], [3.542, 5.703, 18.948], [10.445, 2.484, 18.747], [9.025, 1.034, 18.525], [8.869, 6.454, 18.44], [8.903, 7.772, 22.255], [8.905, 6.523, 20.67], [3.655, 6.475, 22.626], [5.403, 2.52, 22.253], [5.401, 1.27, 20.668], [0.153, 1.225, 22.62], [9.146, 8.931, 15.459], [7.152, 8.917, 22.678], [1.216, 6.845, 13.249], [5.401, 6.518, 20.67], [7.186, 10.42, 19.093], [8.904, 2.52, 22.253], [1.903, 7.772, 22.258], [5.331, 5.127, 17.164], [7.132, 5.3, 18.982], [0.154, 5.11, 21.155], [5.405, 9.242, 20.862], [3.654, 5.109, 21.153], [7.154, 1.224, 22.625], [1.359, 7.359, 16.422], [7.154, 5.107, 21.152], [1.902, 6.523, 20.673], [1.904, 2.52, 22.25], [7.155, 10.358, 21.151], [3.653, 3.666, 22.678], [2.546, 6.548, 12.498], [8.082, 3.16, 11.043], [0.53, 4.471, 10.635], [6.962, 6.864, 14.248], [6.108, 10.3, 16.931], [2.247, 9.598, 13.388], [2.626, 2.66, 14.145], [5.817, 9.006, 12.68], [3.259, 1.116, 14.697], [3.657, 3.476, 15.104], [1.611, 7.575, 18.26], [2.671, 3.059, 12.624], [6.282, 8.276, 14.106], [1.13, 2.564, 12.631], [7.312, 9.364, 17.88], [2.25, 6.594, 19.164], [4.456, 2.039, 15.392], [9.706, 7.387, 16.715], [1.072, 2.25, 14.255], [3.781, 3.912, 12.135], [10.186, 6.478, 13.386], [6.669, 3.715, 11.602], [8.831, 2.574, 13.532], [1.306, 8.406, 13.55]]}, "run_times": ["melt and quench of 2 cells with the learned potential PET-MAD, 64 runs (168 atoms): 2,757 to 4,748 s each on 4 vCPUs (AMD EPYC, Intel Xeon).", "r²SCAN relaxation, 128 runs (168 atoms): 110 to 756 s each on 16 vCPUs (AMD EPYC, Intel Xeon).", "HSE06 single point, 4 runs (168 atoms): 396 to 638 s each on 16 vCPUs (AMD EPYC, Intel Xeon)."]}